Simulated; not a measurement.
{"material": "amorphous Si₈₃N₁₇ at 2.247 g/cm³", "family": "covalent amorphous films", "design": {"base": "Si", "second": "N", "second_percent": 17, "third": null, "third_percent": 0, "fourth": null, "fourth_percent": 0, "packing": 91}, "nominal_atomic_percent": {"N": 17.0, "Si": 83.0}, "method": "One cell of this glass, which learned potentials quenched from the melt and DFT then relaxed. One cell's values scatter about the glass's. Springs hindered gas molecules from forming while it was hot, and where there is Si they also hinder any O from bonding to C or H. The density is an input. So fast a quench leaves far more dangling bonds than a real film has, and the composition may really crystallise or unmix. VASP then calculated the cells in r²SCAN+rVV10 at one k-point, without spin. A cell counts as relaxed if no force is over 0.15 eV/Å. A learned potential proposes how the ions follow a strain or a field, and directions in which it slides are pinned. That can leave one cell's modulus a fifth too high. The moduli are Voigt's averages, an upper bound. Neighbours are counted within 0.4 Å of the sum of their covalent radii but not across four-membered rings, and their means are over the atoms other than hydrogen. The mean bond length averages each kind of bond's median, and leaves out bonds to hydrogen. The formation energy is from the elements' crystals and molecules, whose runs had their own cutoff and k-meshes, with no correction. The electrons' responses are plain r²SCAN's. The spectrum is of independent electrons on a finer mesh, with the empty bands raised by HSE06's shift. The index is at 633 nm, from ε∞ in a finite field, with that spectrum's dispersion. A defect's absorption can pull a cell's index below √ε∞.", "check_against_measurements": {"summary": "Against measurements on deposited films, at their measured densities, this method's mean error, and its root-mean-square error in a change, were: Young's modulus 15% high and 31% (9 cases, and 4 with no value); index 31% high and 76% (10 cases, and 7 with no value); dielectric constant κ 4% low and 23% (13 cases, and 1 with no value). Over amorphous materials of all sorts, they were 1% high and 2% for 50 bond lengths, and 1% high and 13% for 53 coordination numbers. The index did no better than predicting no change. No formation energy or thermal conductivity was compared.", "properties": {"Young's modulus": {"bar": "missed, with an error in a change of 31%, against a bar of 22% and 143% for predicting no change", "least_change_taken_as_resolved": "37%"}, "dielectric constant κ": {"bar": "missed, with an error in a change of 23%, against a bar of 15% and 40% for predicting no change", "least_change_taken_as_resolved": "27%"}, "mean bond length": {"bar": "missed, with an error in a change of 2.7% among films, against a bar of 2% and 22% for predicting no change", "least_change_taken_as_resolved": "4%"}, "mean coordination number": {"bar": "missed, with an error in a change of 13% (15% among films), against a bar of 10% and 69% for predicting no change", "least_change_taken_as_resolved": "17%"}}, "failed": {"refractive index": "an error in a change of 76%, against a bar of 3.5% and 18% for predicting no change"}}, "atoms_in_the_cell": {"N": 18, "Si": 85}, "density_g_per_cm3": 2.247, "youngs_modulus_gpa": 115.73, "mean_coordination": 3.767, "mean_bond_length_angstrom": 2.21, "formation_energy_ev_per_atom": -0.025, "pressure_gpa": -3.256, "bulk_modulus_gpa": 68.736, "shear_modulus_gpa": 47.454, "failures": [], "structure_from_the_learned_potential": {"cubic_cell_side_angstrom": 12.494, "positions_angstrom": {"N": [[4.165, 3.136, 3.326], [6.066, 0.792, 10.0], [0.967, 5.966, 4.116], [8.412, 0.055, 8.463], [3.042, 4.359, 5.717], [3.829, 1.06, 11.797], [7.295, 2.614, 8.155], [3.49, 1.851, 7.063], [9.705, 0.143, 11.115], [3.301, 7.067, 5.56], [5.557, 2.932, 5.799], [11.462, 2.258, 11.536], [4.814, 4.124, 8.1], [11.157, 11.922, 8.952], [10.07, 2.094, 9.096], [6.001, 0.271, 7.133], [11.178, 4.535, 9.707], [5.379, 5.433, 4.396]], "Si": [[2.48, 11.258, 8.196], [2.029, 11.006, 10.456], [6.383, 10.928, 7.037], [5.844, 9.968, 1.748], [0.07, 4.938, 0.911], [11.628, 8.953, 10.141], [5.033, 1.221, 0.581], [7.475, 3.091, 2.66], [3.305, 6.415, 1.876], [10.904, 10.851, 7.584], [10.034, 6.966, 4.962], [4.156, 10.093, 7.051], [5.776, 12.301, 2.382], [3.317, 9.056, 11.114], [7.853, 0.806, 3.226], [5.116, 9.016, 3.764], [4.32, 6.854, 4.084], [4.293, 0.067, 4.187], [9.062, 5.865, 0.642], [11.269, 0.511, 11.81], [9.393, 0.202, 4.911], [0.669, 10.424, 6.944], [5.211, 3.218, 1.88], [11.243, 8.737, 12.485], [1.9, 3.971, 9.122], [5.432, 9.096, 12.087], [12.121, 11.295, 10.315], [11.322, 2.912, 0.652], [4.713, 3.973, 9.85], [3.028, 7.63, 9.176], [4.456, 1.5, 10.204], [0.563, 9.791, 1.16], [11.152, 6.759, 1.4], [3.32, 3.594, 7.28], [2.519, 2.758, 2.777], [8.605, 11.882, 12.228], [9.806, 0.408, 9.405], [9.047, 3.554, 0.918], [2.889, 0.987, 8.447], [2.088, 7.998, 0.396], [6.39, 4.799, 11.267], [6.271, 3.707, 7.239], [0.873, 8.458, 8.428], [10.179, 10.741, 3.685], [9.928, 8.864, 8.469], [9.649, 5.268, 9.097], [9.025, 4.839, 5.04], [8.649, 3.141, 9.162], [2.083, 0.441, 3.434], [7.392, 8.558, 10.888], [7.595, 5.553, 6.666], [8.933, 9.512, 12.415], [11.422, 2.813, 9.904], [3.605, 10.42, 4.816], [1.565, 4.983, 2.706], [11.627, 0.759, 1.592], [9.529, 12.252, 1.934], [4.524, 3.967, 4.793], [2.008, 5.86, 5.589], [4.104, 7.748, 7.03], [6.905, 0.93, 8.463], [10.446, 6.853, 7.329], [6.843, 0.91, 11.614], [12.065, 7.105, 3.727], [3.076, 5.576, 10.372], [12.33, 9.554, 3.4], [0.168, 5.456, 9.552], [8.826, 8.873, 4.081], [2.173, 0.516, 11.666], [1.204, 6.066, 11.671], [1.307, 10.816, 4.691], [1.243, 12.19, 1.293], [7.892, 2.998, 11.461], [6.5, 7.633, 7.026], [0.313, 6.454, 7.427], [7.484, 9.171, 8.587], [5.26, 5.397, 0.839], [7.849, 8.769, 1.914], [7.054, 5.234, 3.778], [1.188, 1.882, 9.808], [4.906, 1.292, 6.152], [6.864, 9.278, 5.306], [7.151, 6.513, 1.812], [8.224, 6.297, 10.887], [8.813, 11.748, 6.914]]}}, "structure_relaxed_by_dft": {"cubic_cell_side_angstrom": 12.494, "positions_angstrom": {"N": [[4.157, 3.141, 3.352], [6.071, 0.773, 10.02], [0.968, 5.959, 4.091], [8.423, 0.016, 8.479], [3.023, 4.353, 5.741], [3.855, 1.07, 11.815], [7.288, 2.581, 8.172], [3.487, 1.826, 7.081], [9.722, 0.162, 11.135], [3.297, 7.043, 5.57], [5.549, 2.92, 5.815], [11.478, 2.286, 11.522], [4.804, 4.083, 8.119], [11.188, 11.921, 9.005], [10.052, 2.088, 9.1], [6.006, 0.238, 7.136], [11.141, 4.539, 9.645], [5.372, 5.445, 4.421]], "Si": [[2.491, 11.247, 8.217], [2.06, 10.979, 10.485], [6.318, 10.901, 7.026], [5.848, 10.0, 1.76], [0.067, 4.931, 0.881], [11.627, 8.945, 10.119], [5.047, 1.254, 0.602], [7.448, 3.109, 2.612], [3.303, 6.413, 1.878], [10.976, 10.89, 7.602], [10.043, 7.011, 4.943], [4.122, 10.045, 7.067], [5.765, 12.317, 2.411], [3.308, 9.024, 11.103], [7.829, 0.841, 3.202], [5.112, 9.019, 3.761], [4.317, 6.863, 4.09], [4.265, 0.059, 4.201], [9.057, 5.895, 0.653], [11.3, 0.538, 11.82], [9.332, 0.194, 4.897], [0.703, 10.432, 6.934], [5.165, 3.239, 1.88], [11.261, 8.747, 12.456], [1.843, 3.919, 9.112], [5.44, 9.166, 12.073], [12.148, 11.278, 10.372], [11.323, 2.925, 0.65], [4.759, 3.987, 9.881], [2.992, 7.57, 9.174], [4.476, 1.538, 10.227], [0.576, 9.792, 1.149], [11.163, 6.765, 1.384], [3.297, 3.569, 7.299], [2.513, 2.79, 2.787], [8.629, 11.884, 12.244], [9.82, 0.4, 9.426], [9.06, 3.579, 0.915], [2.919, 0.967, 8.487], [2.089, 7.979, 0.389], [6.425, 4.815, 11.28], [6.262, 3.68, 7.257], [0.869, 8.463, 8.385], [10.181, 10.756, 3.664], [9.944, 8.894, 8.448], [9.602, 5.287, 9.07], [9.02, 4.863, 4.998], [8.63, 3.124, 9.181], [2.064, 0.465, 3.419], [7.411, 8.587, 10.885], [7.614, 5.519, 6.666], [8.951, 9.523, 12.406], [11.426, 2.812, 9.874], [3.602, 10.414, 4.83], [1.564, 4.99, 2.662], [11.613, 0.785, 1.622], [9.509, 12.273, 1.923], [4.521, 3.969, 4.819], [1.985, 5.85, 5.588], [4.114, 7.702, 7.048], [6.905, 0.893, 8.482], [10.438, 6.891, 7.298], [6.861, 0.914, 11.629], [12.068, 7.108, 3.709], [3.039, 5.499, 10.351], [12.33, 9.548, 3.382], [0.16, 5.418, 9.504], [8.822, 8.886, 4.063], [2.198, 0.508, 11.673], [1.176, 6.064, 11.639], [1.305, 10.806, 4.678], [1.228, 12.183, 1.285], [7.895, 3.002, 11.486], [6.531, 7.622, 7.028], [0.31, 6.454, 7.408], [7.494, 9.209, 8.572], [5.262, 5.396, 0.842], [7.841, 8.789, 1.893], [7.033, 5.234, 3.765], [1.17, 1.819, 9.821], [4.894, 1.277, 6.154], [6.871, 9.257, 5.304], [7.137, 6.537, 1.81], [8.244, 6.32, 10.893], [8.928, 11.816, 6.927]]}}, "run_times": ["melt and quenches on learned NEPs in LAMMPS, and an anneal on PET-MAD-S 1.6, 6 runs (97 to 104 atoms): 2,215 to 2,576 s each on 4 vCPUs (Intel Xeon).", "r²SCAN+rVV10 relaxation in VASP, 6 runs (97 to 104 atoms): 298 to 719 s each on 16 vCPUs (AMD EPYC, Intel Xeon).", "r²SCAN response to a field in VASP, with no result, 3 runs: 81 to 131 s each on 16 vCPUs (AMD EPYC).", "r²SCAN+rVV10 elastic constants in VASP, 6 runs (97 to 104 atoms): 711 to 1,669 s each on 16 vCPUs (AMD EPYC, Intel Xeon).", "HSE06 levels in VASP, 4 runs (97 to 104 atoms): 104 to 162 s each on 16 vCPUs (AMD EPYC).", "r²SCAN optical spectrum in VASP, 4 runs (97 to 104 atoms): 440 to 1,133 s each on 16 vCPUs (AMD EPYC).", "r²SCAN response to a field in VASP (97 atoms): 3,668 s on 16 vCPUs (AMD EPYC).", "r²SCAN response to a field in VASP (again, by damped steps, as the Born charges had missed their sum rule) (97 atoms): 12,339 s on 16 vCPUs (AMD EPYC).", "r²SCAN+rVV10 force constants in VASP (97 atoms): 664 s on 16 vCPUs (AMD EPYC)."]}